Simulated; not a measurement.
{"step": "HCHO* → HCO* + H*", "face": "tetragonal WSi₂(112)", "about": "Part of a network of reactions for the thermal atomic layer deposition of WSi2 on itself. The slab was cut from the crystal at rev-vdW-DF2's lattice (a = 3.226, c = 7.858 Å), and is 8.4 Å thick, with its lowest 57% of atoms held and Si outermost. In rev-vdW-DF2 it had the lowest surface energy of 19 endings of 9 low-index faces that aren't polar, each in its smallest cell, at chemical potentials midway between those of the film's equilibria with its two neighbouring solids. In rev-vdW-DF2's tests of this slab with Cl, CO and an adatom, a finer k-mesh than the energies' moved an energy of adsorption by up to 0.005 eV (0.3%), a wider cell (where the site was the same) by 0.04 eV (2.4%), and more held layers by 0.09 eV (5.5%), where the percentages are of those energies' mean size. Its outer atoms shift off their symmetric places, in patterns that lie within 0.02 eV a cell of one another. The film is taken to be this form of the crystal, though it may grow in another, or be amorphous.", "method": "Plane-wave PAW DFT in our DFT code. rev-vdW-DF2 made the structures and vibrations, from starts that learned potentials proposed, and r²SCAN+rVV10, optB88-vdW and RPBE are single points on those structures. optB88-vdW is close kin to rev-vdW-DF2, so their agreement shows little, and RPBE has no dispersion, so it binds large fragments too weakly. A star marks what is adsorbed. Each fragment is alone in its cell on a clean face, where a film that grows is crowded and rough. Energies are electronic, with no zero-point energy unless they say so. The slab is W24Si60, with its lowest 48 atoms held, in a cell of 1.24 nm² by 25 Å, with a dipole correction. Its k-mesh is 2×2 shifted for structures and 3×3 for energies, which are extrapolated from a Gaussian smearing of 0.2 eV. Each energy had a search for lower electronic states. rev-vdW-DF2's also tested for a magnet, and the other methods have spin only where it found one. Wavenumbers are with the slab held still, so by the reduced mass the stretch of a bond to one of its atoms is too low, by up to about half where that atom is much the lighter. Reactants and products are each at their lowest found, and apart, from runs that aren't among those timed here. Free molecules and solids were relaxed in rev-vdW-DF2 too, in cells and meshes of their own, and each method has one cutoff for them and the slab. Atoms count as bonded within 1.22 times the sum of their covalent radii plus 0.1 Å, and hollows of different stacking aren't told apart.", "search": "The learned potential PET-MAD began 18 scans and 40 guesses with the bonds half made, and refined the lowest, which it also tried at 24 other places. Another learned potential climbed from 32 copies of the lowest tops. DFT tried 2 of the lowest paths, and a lower one may exist. Moves between sites and conformers are taken to be faster than the step. One calculator jumped between all these structures, which is the likely cause of any warning on its trajectory's energy.", "known_errors": ["Against 15 barriers of small molecules on Ru, Rh, Ir and NiAl, derived from measurements (three are those of functionals that match molecular beams, one of them RPBE), the mean absolute error was 0.41 eV (46% of the mean size) in rev-vdW-DF2, 0.50 (55%) in r²SCAN+rVV10, 0.35 (39%) in optB88-vdW and 0.16 (18%) in RPBE. On average rev-vdW-DF2 put the 7 from the gas 0.56 eV (77%) too low, the 5 splittings on the surface 0.29 eV (31%) too low and the 3 recombinations 0.28 eV (22%) too high. In rev-vdW-DF2, 29 differences between them of over 0.2 eV (0.87 on average) were 58% off, and 86% had the right sign. So rev-vdW-DF2 missed our pass mark (0.2 eV and 25%, with differences under 50% off and 85% right in sign). RPBE met it. Trends between faces are barely tested. No measured case had a halogen, a precursor or a large ligand, or was on Mo or a silicide.", "A random 162 steps were searched again on PET-MAD alone, about three times as hard and from another seed. In rev-vdW-DF2 its top was over 0.1 eV lower (about 14% of a typical barrier) in 24, and that much higher in 11. Only 10 of the lower ones were converged saddles that lead to the products, and those were at most 0.5 eV lower.", "As a test of the program alone, VASP made r²SCAN+rVV10 single points on the same structures for 1099 steps of smaller fragments without spin. Its barriers differed from our DFT code's by a mean 0.004 eV (0.6% of their mean size), and by at most 0.03."], "outcome": "The top is a saddle that was converged on DFT's forces, with a negative curvature along its mode. DFT relaxations from its two sides gave the structures before and after it. Those could stop at 0.05 eV/Å, so either may be a shelf and no true minimum.", "top_above_the_reactants_eV": {"rev-vdW-DF2": 1.12, "r²SCAN+rVV10": 1.21, "optB88-vdW": 1.2, "RPBE": 1.26, "range": "0.14 eV, 12% of their mean size (0.09 eV without RPBE)"}, "top_above_the_free_molecule_eV": {"rev-vdW-DF2": -0.75, "r²SCAN+rVV10": -0.89, "optB88-vdW": -0.7, "RPBE": -0.01, "range": "0.88 eV, 150% of their mean size (0.19 eV without RPBE)", "signs": "too near zero to tell"}, "reaction_energy_eV": {"rev-vdW-DF2": 0.17, "r²SCAN+rVV10": 0.17, "optB88-vdW": 0.17, "RPBE": 0.27, "range": "0.10 eV, 51% of their mean size (0.00 eV without RPBE)", "signs": "agree"}, "rates": {"about": "By transition-state theory, at kT/h over the highest in free energy of the top and the two sides, with no tunnelling, diffusion or count of equivalent paths. Where two fragments meet, a constant is per site, and is to be multiplied by both coverages. The adsorbate's atoms vibrate harmonically on a rigid slab, with imaginary modes and those under 50 cm⁻¹ raised to that, which understates the entropy of what is loosely bound.", "°C": [200, 300, 400], "forward": {"rev-vdW-DF2_zero_point_change_to_the_top_eV": -0.17, "rev-vdW-DF2_prefactor_over_the_top_at_300_°C_per_s": "4.9e+12", "log10_rate_constant_per_s": {"rev-vdW-DF2": [2.5, 4.3, 5.6], "r²SCAN+rVV10": [1.6, 3.6, 5.0], "optB88-vdW": [1.7, 3.7, 5.1], "RPBE": [1.0, 3.1, 4.6], "range": [1.5, 1.2, 1.0], "range_without_RPBE": [0.9, 0.7, 0.6]}}, "backward": {"rev-vdW-DF2_zero_point_change_to_the_top_eV": -0.05, "rev-vdW-DF2_prefactor_over_the_top_at_300_°C_per_s": "1.0e+13", "log10_rate_constant_per_s": {"rev-vdW-DF2": [3.4, 5.1, 6.3], "r²SCAN+rVV10": [2.4, 4.3, 5.7], "optB88-vdW": [2.6, 4.5, 5.8], "RPBE": [2.9, 4.7, 6.0], "range": [1.0, 0.8, 0.6], "range_without_RPBE": [1.0, 0.8, 0.6]}}, "from_the_gas": {"about": "Of an ideal gas that is trapped at every collision, and then either leaves or takes this step, on 15 sites a nm².", "collisions_per_site_and_s_at_10_Pa": [15000.0, 13000.0, 12000.0], "log10_chance_per_collision": {"rev-vdW-DF2": [0.0, 0.0, 0.0], "r²SCAN+rVV10": [0.0, 0.0, 0.0], "optB88-vdW": [0.0, 0.0, 0.0], "RPBE": [-3.9, -3.9, -3.9], "range": [3.9, 3.9, 3.9], "range_without_RPBE": [0.0, 0.0, 0.0]}}}, "in_rev-vdW-DF2": {"apart": {"HCHO*": "C to 1 Si; O to 1 Si", "HCO*": "C to 2 Si; O to 1 Si", "H*": "H to 1 Si"}, "along_the_path": {"before": {"eV_against_the_top_on_the_structures_mesh": -0.36, "parting_C1–H3_Å": 1.15, "bonded": "C to 1 Si and 1 W; H to 1 W; O to 1 Si"}, "top": {"eV_against_the_top_on_the_structures_mesh": 0.0, "parting_C1–H3_Å": 1.68, "bonded": "C to 2 Si and 1 W; H to 1 W; O to 1 Si"}, "after": {"eV_against_the_top_on_the_structures_mesh": -0.35, "parting_C1–H3_Å": 2.56, "bonded": "C to 1 Si and 1 W; H to 1 Si and 1 W; O to 1 Si"}}, "at_the_top": {"bonds_to_the_slab_Å": {"C1–Si(s)": [1.91, 2.43], "C1–W(s)": [2.38], "H3–W(s)": [1.79], "O4–Si(s)": [1.7]}, "own_bonds_Å": {"C1–H2": 1.1, "C1–O4": 1.4}, "bader_charge_e": -1.71, "bader_charges_e": {"C1": -0.3, "H2": 0.06, "H3": -0.17, "O4": -1.3}, "work_function_eV": {"clean": 4.63, "with_it": 4.74}, "d_band_centre_of_the_bonded_atoms_when_clean_eV": -0.31, "largest_move_of_a_slab_atom_Å": 0.5, "wavenumbers_cm-1": "716i 216 298 388 431 532 609 943 985 1239 1656 2913", "structure_Å": "C1 0.00 0.00 0.79; H2 -0.75 -0.22 1.57; H3 -0.06 -1.67 0.57; O4 1.24 0.28 1.37; W(s) 0.21 -1.34 -1.17; Si(s) -0.75 1.21 -0.49; Si(s) 2.31 0.09 0.06"}}, "notes": ["No barrier was sought between the gas and its adsorbed state."], "run_times": ["a search for a fragment's poses with the learned potential PET-MAD (88 atoms): 256 s on 16 vCPUs (AMD EPYC).", "a search for a step's saddles with the learned potential PET-MAD (88 atoms): 1,132 s on 16 vCPUs (AMD EPYC).", "rev-vdW-DF2 search for a saddle and its ends in our DFT code, with the learned potential PET-MAD choosing the steps (88 atoms): 729 s on 16 vCPUs (AMD EPYC).", "rev-vdW-DF2 relaxation of a slab in our DFT code (84 atoms): 26 s on 16 vCPUs (AMD EPYC).", "rev-vdW-DF2 single point on a slab in our DFT code, with a search for lower electronic states, 3 runs (84 to 88 atoms): 16 to 279 s each on 16 vCPUs (AMD EPYC).", "r²SCAN+rVV10 single point on a slab in our DFT code, with a search for lower electronic states, 2 runs (84 to 88 atoms): 82 to 146 s each on 16 vCPUs (AMD EPYC).", "optB88-vdW single point on a slab in our DFT code, with a search for lower electronic states, 2 runs (84 to 88 atoms): 29 to 65 s each on 16 vCPUs (AMD EPYC, Intel Xeon).", "RPBE single point on a slab in our DFT code, with a search for lower electronic states, 2 runs (84 to 88 atoms): 19 to 40 s each on 16 vCPUs (AMD EPYC).", "searches for saddles and their ends with a learned potential, and not DFT (88 atoms): 26 s on one shared H100.", "rev-vdW-DF2 force constants of an adsorbate by finite differences in our DFT code (88 atoms): 273 s on 16 vCPUs (AMD EPYC)."]}